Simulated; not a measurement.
{"series": "On InF₃(01-12), one In atom takes one OiPr after another", "what_changes": "their number", "about": "These values are gathered from the members' own records, and the series may have further members that aren't given here. A pair of members is compared in the methods that have both. The methods disagree on it if two put it in opposite orders, each by more than any stated margin, and it's otherwise too close to tell if one is within that margin. Signs are counted likewise. A percentage is null where the mean size is within the margin. Agreement between methods doesn't show that they're right.", "quantities": [{"quantity": "the energy to take up the last ligand from its acid, in eV", "methods_and_checks": ["A model of a step in thermal atomic layer etching. Materials and reagents are varied systematically, so this pair needn't be a known or workable etch. Each value is the energy of its equation's right side less the left, so a large positive one is a very unfavourable step. What isn't in square brackets is a gas. Each gas is the one written molecule, though some would condense or form dimers, as those of Al and Ga do strongly. Plane-wave PAW DFT, with no zero-point terms. Learned potentials proposed the structures, r²SCAN+rVV10 converged them, and any other method is a single point on those. RPBE has no dispersion term, so can put a state that dispersion binds, as it does a large adsorbed molecule, far too high. This sort missed our check against the temperatures at which chlorosilanes and TiCl₄ begin to etch fluoride powders, which tests only an order. Over 17 cases, the energy of an atom's whole removal from one flat face in r²SCAN+rVV10 put 28 of 38 like pairs (74%) in the measured order, where the mark was 75% and chance gives 50%. Those cases rest on seven slabs, and no other ligand or sort of surface was tested. With two or more ligands on the atom, one search alone can miss a far lower form. "], "members": [{"member": "1", "note": "[surface] + iPrOH → [In with 1 OiPr] + HF. OiPr is isopropoxide.", "r²SCAN+rVV10": -0.08, "HSE06-D3(BJ)": -0.13, "rev-vdW-DF2": -0.11, "RPBE": 0.38, "ωB97M-V": -0.12}, {"member": "2", "note": "[In with 1 OiPr] + iPrOH → [In with 2 OiPr] + HF. OiPr is isopropoxide. By a learned potential, the surface with 2 OiPr on its In atom and 2 F fewer is metastable by about 0.3 eV.", "r²SCAN+rVV10": 0.26, "HSE06-D3(BJ)": 0.25, "rev-vdW-DF2": 0.28, "RPBE": 1.13, "ωB97M-V": 0.21}, {"member": "3", "note": "[In with 2 OiPr] + iPrOH → [In with 3 OiPr] + HF. OiPr is isopropoxide. By a learned potential, the surface with 3 OiPr on its In atom and 3 F fewer is metastable by about 0.6 eV.", "r²SCAN+rVV10": 0.59, "HSE06-D3(BJ)": 0.59, "rev-vdW-DF2": 0.54, "RPBE": 1.36, "ωB97M-V": 0.52}], "agreement": {"margin": 0.03, "all methods but RPBE": {"on_each_member's_sign": {"agree": 3, "disagree": 0}, "on_each_pair's_order": {"agree": 3, "disagree": 0}}, "all methods": {"on_each_member's_sign": {"agree": 2, "disagree": 1}, "on_each_pair's_order": {"agree": 3, "disagree": 0}}, "HSE06-D3(BJ) against r²SCAN+rVV10": {"on_each_member's_sign": {"agree": 3, "disagree": 0}, "on_each_pair's_order": {"agree": 3, "disagree": 0}, "mean_difference": -0.02, "mean_absolute_difference_as_percent_of_the_mean_size": 6.5, "mean_absolute_difference_in_changes_between_members_as_percent_of_their_mean_size": 7.5}, "rev-vdW-DF2 against r²SCAN+rVV10": {"on_each_member's_sign": {"agree": 3, "disagree": 0}, "on_each_pair's_order": {"agree": 3, "disagree": 0}, "mean_difference": -0.02, "mean_absolute_difference_as_percent_of_the_mean_size": 10.8, "mean_absolute_difference_in_changes_between_members_as_percent_of_their_mean_size": 10.4}, "ωB97M-V against r²SCAN+rVV10": {"on_each_member's_sign": {"agree": 3, "disagree": 0}, "on_each_pair's_order": {"agree": 3, "disagree": 0}, "mean_difference": -0.0533, "mean_absolute_difference_as_percent_of_the_mean_size": 17.2, "mean_absolute_difference_in_changes_between_members_as_percent_of_their_mean_size": 4.5}, "RPBE against r²SCAN+rVV10": {"on_each_member's_sign": {"agree": 2, "disagree": 1}, "on_each_pair's_order": {"agree": 3, "disagree": 0}, "mean_difference": 0.7, "mean_absolute_difference_as_percent_of_the_mean_size": 225.8, "mean_absolute_difference_in_changes_between_members_as_percent_of_their_mean_size": 61.2}}}, {"quantity": "the energy for the atom to leave with its ligands, in eV", "methods_and_checks": ["A model of a step in thermal atomic layer etching. Materials and reagents are varied systematically, so this pair needn't be a known or workable etch. Each value is the energy of its equation's right side less the left, so a large positive one is a very unfavourable step. What isn't in square brackets is a gas. Each gas is the one written molecule, though some would condense or form dimers, as those of Al and Ga do strongly. Plane-wave PAW DFT, with no zero-point terms. Learned potentials proposed the structures, r²SCAN+rVV10 converged them, and any other method is a single point on those. RPBE has no dispersion term, so can put a state that dispersion binds, as it does a large adsorbed molecule, far too high. This sort missed our check against the temperatures at which chlorosilanes and TiCl₄ begin to etch fluoride powders, which tests only an order. Over 17 cases, the energy of an atom's whole removal from one flat face in r²SCAN+rVV10 put 28 of 38 like pairs (74%) in the measured order, where the mark was 75% and chance gives 50%. Those cases rest on seven slabs, and no other ligand or sort of surface was tested. With two or more ligands on the atom, one search alone can miss a far lower form. "], "members": [{"member": "1", "note": "[In with 1 OiPr] → [vacancy] + InF₂(OiPr).", "r²SCAN+rVV10": 5.08, "HSE06-D3(BJ)": 4.69, "rev-vdW-DF2": 4.07, "RPBE": 2.39, "ωB97M-V": 4.97}, {"member": "2", "note": "[In with 2 OiPr] → [vacancy] + InF(OiPr)₂. By a learned potential, the surface with 2 OiPr on its In atom and 2 F fewer is metastable by about 0.3 eV.", "r²SCAN+rVV10": 5.1, "HSE06-D3(BJ)": 4.7, "rev-vdW-DF2": 4.05, "RPBE": 1.66, "ωB97M-V": 5.05}, {"member": "3", "note": "[In with 3 OiPr] → [vacancy] + In(OiPr)₃. By a learned potential, the surface with 3 OiPr on its In atom and 3 F fewer is metastable by about 0.6 eV.", "r²SCAN+rVV10": 4.87, "HSE06-D3(BJ)": 4.44, "rev-vdW-DF2": 3.84, "RPBE": 0.81, "ωB97M-V": 4.87}], "agreement": {"margin": 0.03, "all methods but RPBE": {"on_each_member's_sign": {"agree": 3, "disagree": 0}, "on_each_pair's_order": {"agree": 2, "disagree": 0, "too_close_to_tell": 1}}, "all methods": {"on_each_member's_sign": {"agree": 3, "disagree": 0}, "on_each_pair's_order": {"agree": 2, "disagree": 1}}, "HSE06-D3(BJ) against r²SCAN+rVV10": {"on_each_member's_sign": {"agree": 3, "disagree": 0}, "on_each_pair's_order": {"agree": 2, "disagree": 0, "too_close_to_tell": 1}, "mean_difference": -0.407, "mean_absolute_difference_as_percent_of_the_mean_size": 8.1, "mean_absolute_difference_in_changes_between_members_as_percent_of_their_mean_size": 17.4}, "rev-vdW-DF2 against r²SCAN+rVV10": {"on_each_member's_sign": {"agree": 3, "disagree": 0}, "on_each_pair's_order": {"agree": 2, "disagree": 0, "too_close_to_tell": 1}, "mean_difference": -1.03, "mean_absolute_difference_as_percent_of_the_mean_size": 20.5, "mean_absolute_difference_in_changes_between_members_as_percent_of_their_mean_size": 17.4}, "ωB97M-V against r²SCAN+rVV10": {"on_each_member's_sign": {"agree": 3, "disagree": 0}, "on_each_pair's_order": {"agree": 2, "disagree": 0, "too_close_to_tell": 1}, "mean_difference": -0.0533, "mean_absolute_difference_as_percent_of_the_mean_size": 1.1, "mean_absolute_difference_in_changes_between_members_as_percent_of_their_mean_size": 47.8}, "RPBE against r²SCAN+rVV10": {"on_each_member's_sign": {"agree": 3, "disagree": 0}, "on_each_pair's_order": {"agree": 2, "disagree": 0, "too_close_to_tell": 1}, "mean_difference": -3.4, "mean_absolute_difference_as_percent_of_the_mean_size": 67.7, "mean_absolute_difference_in_changes_between_members_as_percent_of_their_mean_size": 595.7}}}, {"quantity": "the energy of the whole removal from this site, in eV", "methods_and_checks": ["A model of a step in thermal atomic layer etching. Materials and reagents are varied systematically, so this pair needn't be a known or workable etch. Each value is the energy of its equation's right side less the left, so a large positive one is a very unfavourable step. What isn't in square brackets is a gas. Each gas is the one written molecule, though some would condense or form dimers, as those of Al and Ga do strongly. Plane-wave PAW DFT, with no zero-point terms. Learned potentials proposed the structures, r²SCAN+rVV10 converged them, and any other method is a single point on those. RPBE has no dispersion term, so can put a state that dispersion binds, as it does a large adsorbed molecule, far too high. This sort missed our check against the temperatures at which chlorosilanes and TiCl₄ begin to etch fluoride powders, which tests only an order. Over 17 cases, the energy of an atom's whole removal from one flat face in r²SCAN+rVV10 put 28 of 38 like pairs (74%) in the measured order, where the mark was 75% and chance gives 50%. Those cases rest on seven slabs, and no other ligand or sort of surface was tested. With two or more ligands on the atom, one search alone can miss a far lower form. "], "members": [{"member": "1", "note": "[surface] + iPrOH → [vacancy] + InF₂(OiPr) + HF.", "r²SCAN+rVV10": 4.99, "HSE06-D3(BJ)": 4.56, "rev-vdW-DF2": 3.96, "RPBE": 2.77, "ωB97M-V": 4.85}, {"member": "2", "note": "[surface] + 2 iPrOH → [vacancy] + InF(OiPr)₂ + 2 HF.", "r²SCAN+rVV10": 5.27, "HSE06-D3(BJ)": 4.82, "rev-vdW-DF2": 4.21, "RPBE": 3.17, "ωB97M-V": 5.14}, {"member": "3", "note": "[surface] + 3 iPrOH → [vacancy] + In(OiPr)₃ + 3 HF.", "r²SCAN+rVV10": 5.63, "HSE06-D3(BJ)": 5.15, "rev-vdW-DF2": 4.54, "RPBE": 3.67, "ωB97M-V": 5.48}], "agreement": {"margin": 0.03, "all methods but RPBE": {"on_each_member's_sign": {"agree": 3, "disagree": 0}, "on_each_pair's_order": {"agree": 3, "disagree": 0}}, "all methods": {"on_each_member's_sign": {"agree": 3, "disagree": 0}, "on_each_pair's_order": {"agree": 3, "disagree": 0}}, "HSE06-D3(BJ) against r²SCAN+rVV10": {"on_each_member's_sign": {"agree": 3, "disagree": 0}, "on_each_pair's_order": {"agree": 3, "disagree": 0}, "mean_difference": -0.453, "mean_absolute_difference_as_percent_of_the_mean_size": 8.6, "mean_absolute_difference_in_changes_between_members_as_percent_of_their_mean_size": 7.8}, "rev-vdW-DF2 against r²SCAN+rVV10": {"on_each_member's_sign": {"agree": 3, "disagree": 0}, "on_each_pair's_order": {"agree": 3, "disagree": 0}, "mean_difference": -1.06, "mean_absolute_difference_as_percent_of_the_mean_size": 20.0, "mean_absolute_difference_in_changes_between_members_as_percent_of_their_mean_size": 9.4}, "ωB97M-V against r²SCAN+rVV10": {"on_each_member's_sign": {"agree": 3, "disagree": 0}, "on_each_pair's_order": {"agree": 3, "disagree": 0}, "mean_difference": -0.14, "mean_absolute_difference_as_percent_of_the_mean_size": 2.6, "mean_absolute_difference_in_changes_between_members_as_percent_of_their_mean_size": 3.1}, "RPBE against r²SCAN+rVV10": {"on_each_member's_sign": {"agree": 3, "disagree": 0}, "on_each_pair's_order": {"agree": 3, "disagree": 0}, "mean_difference": -2.09, "mean_absolute_difference_as_percent_of_the_mean_size": 39.5, "mean_absolute_difference_in_changes_between_members_as_percent_of_their_mean_size": 40.6}}}, {"quantity": "the energy of the whole removal from the bulk crystal, in eV", "methods_and_checks": ["A model of a step in thermal atomic layer etching. Materials and reagents are varied systematically, so this pair needn't be a known or workable etch. Each value is the energy of its equation's right side less the left, so a large positive one is a very unfavourable step. What isn't in square brackets is a gas. Each gas is the one written molecule, though some would condense or form dimers, as those of Al and Ga do strongly. Plane-wave PAW DFT, with no zero-point terms. Learned potentials proposed the structures, r²SCAN+rVV10 converged them, and any other method is a single point on those. RPBE has no dispersion term, so can put a state that dispersion binds, as it does a large adsorbed molecule, far too high. This sort missed our check against the temperatures at which chlorosilanes and TiCl₄ begin to etch fluoride powders, which tests only an order. Over 17 cases, the energy of an atom's whole removal from one flat face in r²SCAN+rVV10 put 28 of 38 like pairs (74%) in the measured order, where the mark was 75% and chance gives 50%. Those cases rest on seven slabs, and no other ligand or sort of surface was tested. With two or more ligands on the atom, one search alone can miss a far lower form. "], "members": [{"member": "1", "note": "[In's share of the crystal] + iPrOH → InF₂(OiPr) + HF.", "r²SCAN+rVV10": 3.8, "HSE06-D3(BJ)": 3.48, "rev-vdW-DF2": 3.05, "RPBE": 2.22, "ωB97M-V": 3.68}, {"member": "2", "note": "[In's share of the crystal] + 2 iPrOH → InF(OiPr)₂ + 2 HF.", "r²SCAN+rVV10": 4.08, "HSE06-D3(BJ)": 3.74, "rev-vdW-DF2": 3.3, "RPBE": 2.62, "ωB97M-V": 3.97}, {"member": "3", "note": "[In's share of the crystal] + 3 iPrOH → In(OiPr)₃ + 3 HF.", "r²SCAN+rVV10": 4.44, "HSE06-D3(BJ)": 4.07, "rev-vdW-DF2": 3.63, "RPBE": 3.13, "ωB97M-V": 4.31}], "agreement": {"margin": 0.03, "all methods but RPBE": {"on_each_member's_sign": {"agree": 3, "disagree": 0}, "on_each_pair's_order": {"agree": 3, "disagree": 0}}, "all methods": {"on_each_member's_sign": {"agree": 3, "disagree": 0}, "on_each_pair's_order": {"agree": 3, "disagree": 0}}, "HSE06-D3(BJ) against r²SCAN+rVV10": {"on_each_member's_sign": {"agree": 3, "disagree": 0}, "on_each_pair's_order": {"agree": 3, "disagree": 0}, "mean_difference": -0.343, "mean_absolute_difference_as_percent_of_the_mean_size": 8.4, "mean_absolute_difference_in_changes_between_members_as_percent_of_their_mean_size": 7.8}, "rev-vdW-DF2 against r²SCAN+rVV10": {"on_each_member's_sign": {"agree": 3, "disagree": 0}, "on_each_pair's_order": {"agree": 3, "disagree": 0}, "mean_difference": -0.78, "mean_absolute_difference_as_percent_of_the_mean_size": 19.0, "mean_absolute_difference_in_changes_between_members_as_percent_of_their_mean_size": 9.4}, "ωB97M-V against r²SCAN+rVV10": {"on_each_member's_sign": {"agree": 3, "disagree": 0}, "on_each_pair's_order": {"agree": 3, "disagree": 0}, "mean_difference": -0.12, "mean_absolute_difference_as_percent_of_the_mean_size": 2.9, "mean_absolute_difference_in_changes_between_members_as_percent_of_their_mean_size": 3.1}, "RPBE against r²SCAN+rVV10": {"on_each_member's_sign": {"agree": 3, "disagree": 0}, "on_each_pair's_order": {"agree": 3, "disagree": 0}, "mean_difference": -1.45, "mean_absolute_difference_as_percent_of_the_mean_size": 35.3, "mean_absolute_difference_in_changes_between_members_as_percent_of_their_mean_size": 42.2}}}]}